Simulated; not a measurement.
{"formula": "Nb2Co3Ir3", "space_group": "Pm", "property": "relaxed structure and formation energy", "method": {"name": "r²SCAN", "program": "dft", "known_error": "On magnetic metals in our tests, it missed measured formation enthalpies by 0.08 eV per atom and volumes by 2% on average. Its competing phases and elements may have used any of our builds. Put on one zero, their energies agreed within 0.13 meV per atom in nine of ten, but about one magnetic run in fifty ended in another state."}, "notes": ["A learned potential took the relaxation's first steps, and DFT finished it. No distortion of lower symmetry was looked for, except any that an order of spins or orbitals brings, so the crystal may be unstable against one.", "The values with spin–orbit coupling rest on a further run, with no atom moved and the spins started along c. All the others leave it out.", "The hull is built from a list of measured and predicted phases of these elements, in the same method. Most of those were relaxed by a learned potential and then loosely by DFT, which in a few left the potential's cell as it was.", "In our tests the cohesive energies of 22 transition metals missed by 0.4 eV per atom on average, and a compound carries its elements' errors in proportion.", "The states at the Fermi level are averaged over about 0.1 eV.", "A label such as Nb1 counts that element's sites, in the structure's order.", "The formation energy is relative to bcc Nb, ferromagnetic fcc Co (lower in r²SCAN than its usual form) and fcc Ir.", "Our list of phases has no other structure of this formula, so none was compared.", "r²SCAN puts the magnetic metals Cr, Fe and Co too low in energy beside many of their compounds, so one that has been made can seem unstable, most of all where that element is among its competing phases. In our tests, the formation energies of CoSb, Co₂P, Zr₂Co, HfCo₂, FeGe, FeSi and Cr₃Si lay about 0.1 to 0.2 eV per atom above measured ones, but those of Pt's alloys with Cr or Fe (CrPt₃, FePt, FePt₃ and Fe₃Pt) lay about as far below.", "r²SCAN can give a metal moments that are too large, or that the real one lacks, and can choose the wrong order."], "values": {"formation_energy_eV_per_atom": -0.38, "energy_above_hull_meV_per_atom": 14, "cohesive_energy_eV_per_atom": 6.43, "band_gap_eV": 0.0, "states_at_fermi_level_per_eV_per_atom": 0.47, "unenhanced_sommerfeld_coefficient_mJ_per_K2_per_mol_of_atoms": 1.12, "density_g_per_cm3": 14.22, "volume_Å3_per_atom": 13.71, "magnetic_order": "antiferromagnetic", "kind_of_order_is_decided_in_this_method": true, "net_moment_μB_per_formula_unit": 0.0, "formation_energy_with_spin_orbit_eV_per_atom": -0.381, "band_gap_with_spin_orbit_eV": 0.0, "states_at_fermi_level_with_spin_orbit_per_eV_per_atom": 0.48, "dimensions_of_bonding": 3, "is_polar": true, "nearest_neighbours_Å": {"Co–Ir": 2.57, "Ir–Ir": 2.62, "Nb–Ir": 2.63}, "neighbours": {"Nb1 and Nb2": "6 Ir at 2.63 to 2.78 Å and 6 Co at 2.68 to 2.71 Å [anticuboctahedron]", "Co1": "4 Ir (1 at 2.59, 2 at 2.62 and 1 at 2.81 Å), 4 Co (1 at 2.64, 2 at 2.65 and 1 at 2.77 Å) and 4 Nb (1 at 2.69 and 3 at 2.70 Å) [anticuboctahedron]", "Co2 and Co3": "6 Ir at 2.57 to 2.82 Å, 2 Co at 2.64 to 2.77 Å and 4 Nb at 2.68 to 2.71 Å [anticuboctahedron]", "Ir1 and Ir2": "6 Co at 2.57 to 2.82 Å, 4 Nb at 2.63 to 2.78 Å and 2 Ir at 2.62 to 2.79 Å [anticuboctahedron]", "Ir3": "4 Ir (1 at 2.62, 2 at 2.70 and 1 at 2.79 Å), 4 Co (2 at 2.63, 1 at 2.65 and 1 at 2.76 Å) and 4 Nb (1 at 2.64, 2 at 2.70 and 1 at 2.75 Å) [anticuboctahedron]"}, "shortest_distances_of_other_pairs_Å": {"Nb–Nb": 3.79}, "lowest_mixture_of_other_formulas": [{"formula": "NbIr", "space_group": "Cmcm", "share_of_atoms": 0.375, "formation_energy_eV_per_atom": -0.59}, {"formula": "Co", "share_of_atoms": 0.375}, {"formula": "NbIr3", "space_group": "P6_3/mmc", "share_of_atoms": 0.25, "formation_energy_eV_per_atom": -0.687, "structure_is_by_analogy": true}], "energy_above_that_mixture_meV_per_atom": 14}, "structure": {"cell": {"a": 5.387, "b": 4.343, "c": 5.401, "beta": 119.8}, "sites": [["Nb", "1a", 0, 0, 0], ["Nb", "1b", 0.3277, 0.5, 0.6626], ["Co", "1a", 0.5021, 0, 0.0049], ["Co", "1a", 0.9903, 0, 0.493], ["Co", "1b", 0.342, 0.5, 0.1708], ["Ir", "1a", 0.4929, 0, 0.4793], ["Ir", "1b", 0.8153, 0.5, 0.1628], ["Ir", "1b", 0.8351, 0.5, 0.6567]], "relaxed_in": "r²SCAN", "before_relaxation": {"source": "a calculated one from the Open Quantum Materials Database", "space_group": "Pm", "cell": {"a": 5.395, "b": 4.327, "c": 5.41, "beta": 119.79}, "sites": [["Nb", "1a", 0, 0, 0], ["Nb", "1b", 0.324, 0.5, 0.6671], ["Co", "1a", 0.497, 0, 0.0076], ["Co", "1a", 0.9826, 0, 0.4886], ["Co", "1b", 0.3376, 0.5, 0.1642], ["Ir", "1a", 0.4904, 0, 0.4833], ["Ir", "1b", 0.8166, 0.5, 0.1654], ["Ir", "1b", 0.8264, 0.5, 0.6534]]}}, "notes_on_the_results": {"notes": ["The NbIr₃ in the mixture lies 9 meV per atom below a measured form, which is in space group Pm-3m (COD 1538111)."]}, "run_times": {"relaxation_and_ground_state": ["The learned potential PET-OMat, first guess at the structure, which DFT may not use (8 atoms): 12 s on 4 vCPUs (AMD EPYC).", "r²SCAN single point, 2 runs (8 atoms): 12 s (432 k-points, light settings) and 19 s (90 k-points, spin-polarised) on 4 vCPUs (AMD EPYC).", "r²SCAN single point, 31 runs (spin-polarised): from 13 s (8 atoms, 432 k-points, light settings) to 61 s (16 atoms, 210 k-points, light settings) on 16 vCPUs (AMD EPYC), summing to 17 min.", "r²SCAN relaxation, 4 runs (spin-polarised): from 34 s (8 atoms, 392 k-points, 6 steps) to 74 s (16 atoms, 180 k-points, 6 steps) on 16 vCPUs (AMD EPYC), summing to 3.3 min.", "r²SCAN single point with band energies (16 atoms, 392 k-points, bands at 290 k-points, spin-polarised): 2.2 min on 16 vCPUs (AMD EPYC).", "r²SCAN single point with density of states (16 atoms, 105 k-points, 840-point k-mesh for the density of states, spin-polarised): 57 s on 16 vCPUs (AMD EPYC).", "r²SCAN+SOC single point with density of states (16 atoms, 105 k-points, 840-point k-mesh for the density of states): 3.8 min on 16 vCPUs (AMD EPYC).", "Together these used 7.3 vCPU-hours."]}}